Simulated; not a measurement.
{"series": "A film of a polar (Pca2₁) fluorite-type crystal (001), 8 cation planes thick, at the polar bulk's lattice, between Mo(110) electrodes, with 1/2 F added for each outermost cation at the top face", "what_changes": "the film", "about": "These values are gathered from the members' own records, and the series may have further members that aren't given here. A pair of members is compared in the methods that have both. The methods disagree on it if two put it in opposite orders, each by more than any stated margin, and it's otherwise too close to tell if one is within that margin. Signs are counted likewise. A percentage is null where the mean size is within the margin. Agreement between methods doesn't show that they're right.", "quantities": [{"quantity": "the electron barrier at the top electrode, with the polarisation pointing towards it, with HSE06's band edges, in eV", "methods_and_checks": ["Each is a shorted, periodic stack at 0 K, relaxed in r²SCAN+rVV10 in VASP from one domain, with interfaces that the learned potential PET-MAD proposed. The other methods are single points on that structure. The electrodes are strained onto the film, by amounts and in cells that can differ between members. An alloy is one ordered arrangement. A stack with an electrode of pure Fe, Co or Ni has collinear spin, and any other has no spin, even if it's magnetic. A barrier is the distance from the Fermi level to the film's band edge, extrapolated to its outermost cations along the straight line of the electrostatic potential at its middle's atoms, whose slope is the field. In a polar (001) fluorite that line is fitted with a tail from each face, which falls to 31% a plane, so its field is the one that the middle would have without the faces' distortions. The values with HSE06's edges are r²SCAN+rVV10's, moved by HSE06's shift of the edge in the film's bulk, so for one bulk their changes are r²SCAN+rVV10's own. These ideal interfaces miss our marks against measured ones, which are rough, oxidised and full of defects. Our 52 barriers with HSE06's edges are a mean of 0.6 eV (28%) off, counting three that we couldn't calculate as wholly wrong, and their changes between electrodes 0.47 eV (94%), with 71% of signs right. In GaN the Fermi level always came out too near the valence band, by up to 1.2 eV. In our own tests, HSE06 in the whole stack differed from its edges alone by a mean of 0.15 eV, and by up to 0.7 (25%). An electrode twice as thick moved two stacks' barriers by up to 0.07 eV (3%), and Quantum ESPRESSO matched VASP's PBEsol barriers to a mean of 0.01 eV (under 1%). Faces of nearly the same energy can have very different barriers, and the search can miss a lower one. Between HfO₂, Hf₀.₅Zr₀.₅O₂ and ZrO₂ on one electrode, beyond the usual shift between those films, 30% of the barriers differed by over 0.25 eV (14% of their mean), and the worst by 2.5 eV, which can reverse the change on switching. So such a difference may come from the face that was found, and not from the film or electrode."], "members": [{"member": "Hf₀.₅Zr₀.₅O₂", "note": "Its cell has 79 Å², with an electrode strained by up to 3%. It has doubts on the k-mesh.", "HSE06's edges on r²SCAN+rVV10's line-up": 2.28}, {"member": "ZrO₂", "note": "Its cell has 80 Å², with an electrode strained by up to 3%. The film is reconstructed at the face that the polarisation points towards, which can move a barrier by several tenths of an eV.", "HSE06's edges on r²SCAN+rVV10's line-up": 1.95}]}, {"quantity": "the electron barrier at the top electrode, with the polarisation pointing towards it, in eV", "methods_and_checks": ["Each is a shorted, periodic stack at 0 K, relaxed in r²SCAN+rVV10 in VASP from one domain, with interfaces that the learned potential PET-MAD proposed. The other methods are single points on that structure. The electrodes are strained onto the film, by amounts and in cells that can differ between members. An alloy is one ordered arrangement. A stack with an electrode of pure Fe, Co or Ni has collinear spin, and any other has no spin, even if it's magnetic. A barrier is the distance from the Fermi level to the film's band edge, extrapolated to its outermost cations along the straight line of the electrostatic potential at its middle's atoms, whose slope is the field. In a polar (001) fluorite that line is fitted with a tail from each face, which falls to 31% a plane, so its field is the one that the middle would have without the faces' distortions. These ideal interfaces miss our marks against measured ones, which are rough, oxidised and full of defects. Our 52 barriers with HSE06's edges are a mean of 0.6 eV (28%) off, counting three that we couldn't calculate as wholly wrong, and their changes between electrodes 0.47 eV (94%), with 71% of signs right. In GaN the Fermi level always came out too near the valence band, by up to 1.2 eV. In our own tests, HSE06 in the whole stack differed from its edges alone by a mean of 0.15 eV, and by up to 0.7 (25%). An electrode twice as thick moved two stacks' barriers by up to 0.07 eV (3%), and Quantum ESPRESSO matched VASP's PBEsol barriers to a mean of 0.01 eV (under 1%). Faces of nearly the same energy can have very different barriers, and the search can miss a lower one. Between HfO₂, Hf₀.₅Zr₀.₅O₂ and ZrO₂ on one electrode, beyond the usual shift between those films, 30% of the barriers differed by over 0.25 eV (14% of their mean), and the worst by 2.5 eV, which can reverse the change on switching. So such a difference may come from the face that was found, and not from the film or electrode."], "members": [{"member": "Hf₀.₅Zr₀.₅O₂", "note": "Its cell has 79 Å², with an electrode strained by up to 3%. It has doubts on the k-mesh.", "r²SCAN+rVV10": 1.86, "PBEsol": 1.61, "LDA": 1.55, "RPBE": 1.67, "TASK": 2.2}, {"member": "ZrO₂", "note": "Its cell has 80 Å², with an electrode strained by up to 3%. The film is reconstructed at the face that the polarisation points towards, which can move a barrier by several tenths of an eV.", "r²SCAN+rVV10": 1.54, "PBEsol": 1.31, "LDA": 1.28, "RPBE": 1.37, "TASK": 1.82}], "agreement": {"margin": 0.05, "all methods": {"on_each_member's_sign": {"agree": 2, "disagree": 0}, "on_each_pair's_order": {"agree": 1, "disagree": 0}}, "PBEsol against r²SCAN+rVV10": {"on_each_member's_sign": {"agree": 2, "disagree": 0}, "on_each_pair's_order": {"agree": 1, "disagree": 0}, "mean_difference": -0.24, "mean_absolute_difference_as_percent_of_the_mean_size": 14.1, "mean_absolute_difference_in_changes_between_members_as_percent_of_their_mean_size": 6.3}, "LDA against r²SCAN+rVV10": {"on_each_member's_sign": {"agree": 2, "disagree": 0}, "on_each_pair's_order": {"agree": 1, "disagree": 0}, "mean_difference": -0.285, "mean_absolute_difference_as_percent_of_the_mean_size": 16.8, "mean_absolute_difference_in_changes_between_members_as_percent_of_their_mean_size": 15.6}, "RPBE against r²SCAN+rVV10": {"on_each_member's_sign": {"agree": 2, "disagree": 0}, "on_each_pair's_order": {"agree": 1, "disagree": 0}, "mean_difference": -0.18, "mean_absolute_difference_as_percent_of_the_mean_size": 10.6, "mean_absolute_difference_in_changes_between_members_as_percent_of_their_mean_size": 6.3}, "TASK against r²SCAN+rVV10": {"on_each_member's_sign": {"agree": 2, "disagree": 0}, "on_each_pair's_order": {"agree": 1, "disagree": 0}, "mean_difference": 0.31, "mean_absolute_difference_as_percent_of_the_mean_size": 18.2, "mean_absolute_difference_in_changes_between_members_as_percent_of_their_mean_size": 18.8}}}, {"quantity": "the electron barrier at the top electrode, with the polarisation pointing away from it, with HSE06's band edges, in eV", "methods_and_checks": ["Each is a shorted, periodic stack at 0 K, relaxed in r²SCAN+rVV10 in VASP from one domain, with interfaces that the learned potential PET-MAD proposed. The other methods are single points on that structure. The electrodes are strained onto the film, by amounts and in cells that can differ between members. An alloy is one ordered arrangement. A stack with an electrode of pure Fe, Co or Ni has collinear spin, and any other has no spin, even if it's magnetic. A barrier is the distance from the Fermi level to the film's band edge, extrapolated to its outermost cations along the straight line of the electrostatic potential at its middle's atoms, whose slope is the field. In a polar (001) fluorite that line is fitted with a tail from each face, which falls to 31% a plane, so its field is the one that the middle would have without the faces' distortions. The values with HSE06's edges are r²SCAN+rVV10's, moved by HSE06's shift of the edge in the film's bulk, so for one bulk their changes are r²SCAN+rVV10's own. These ideal interfaces miss our marks against measured ones, which are rough, oxidised and full of defects. Our 52 barriers with HSE06's edges are a mean of 0.6 eV (28%) off, counting three that we couldn't calculate as wholly wrong, and their changes between electrodes 0.47 eV (94%), with 71% of signs right. In GaN the Fermi level always came out too near the valence band, by up to 1.2 eV. In our own tests, HSE06 in the whole stack differed from its edges alone by a mean of 0.15 eV, and by up to 0.7 (25%). An electrode twice as thick moved two stacks' barriers by up to 0.07 eV (3%), and Quantum ESPRESSO matched VASP's PBEsol barriers to a mean of 0.01 eV (under 1%). Faces of nearly the same energy can have very different barriers, and the search can miss a lower one. Between HfO₂, Hf₀.₅Zr₀.₅O₂ and ZrO₂ on one electrode, beyond the usual shift between those films, 30% of the barriers differed by over 0.25 eV (14% of their mean), and the worst by 2.5 eV, which can reverse the change on switching. So such a difference may come from the face that was found, and not from the film or electrode."], "members": [{"member": "Hf₀.₅Zr₀.₅O₂", "note": "Its cell has 79 Å², with an electrode strained by up to 3%. It has doubts on the k-mesh.", "HSE06's edges on r²SCAN+rVV10's line-up": 1.79}, {"member": "ZrO₂", "note": "Its cell has 80 Å², with an electrode strained by up to 3%. The film is reconstructed at the face that the polarisation points towards, which can move a barrier by several tenths of an eV.", "HSE06's edges on r²SCAN+rVV10's line-up": 1.87}]}, {"quantity": "the electron barrier at the top electrode, with the polarisation pointing away from it, in eV", "methods_and_checks": ["Each is a shorted, periodic stack at 0 K, relaxed in r²SCAN+rVV10 in VASP from one domain, with interfaces that the learned potential PET-MAD proposed. The other methods are single points on that structure. The electrodes are strained onto the film, by amounts and in cells that can differ between members. An alloy is one ordered arrangement. A stack with an electrode of pure Fe, Co or Ni has collinear spin, and any other has no spin, even if it's magnetic. A barrier is the distance from the Fermi level to the film's band edge, extrapolated to its outermost cations along the straight line of the electrostatic potential at its middle's atoms, whose slope is the field. In a polar (001) fluorite that line is fitted with a tail from each face, which falls to 31% a plane, so its field is the one that the middle would have without the faces' distortions. These ideal interfaces miss our marks against measured ones, which are rough, oxidised and full of defects. Our 52 barriers with HSE06's edges are a mean of 0.6 eV (28%) off, counting three that we couldn't calculate as wholly wrong, and their changes between electrodes 0.47 eV (94%), with 71% of signs right. In GaN the Fermi level always came out too near the valence band, by up to 1.2 eV. In our own tests, HSE06 in the whole stack differed from its edges alone by a mean of 0.15 eV, and by up to 0.7 (25%). An electrode twice as thick moved two stacks' barriers by up to 0.07 eV (3%), and Quantum ESPRESSO matched VASP's PBEsol barriers to a mean of 0.01 eV (under 1%). Faces of nearly the same energy can have very different barriers, and the search can miss a lower one. Between HfO₂, Hf₀.₅Zr₀.₅O₂ and ZrO₂ on one electrode, beyond the usual shift between those films, 30% of the barriers differed by over 0.25 eV (14% of their mean), and the worst by 2.5 eV, which can reverse the change on switching. So such a difference may come from the face that was found, and not from the film or electrode."], "members": [{"member": "Hf₀.₅Zr₀.₅O₂", "note": "Its cell has 79 Å², with an electrode strained by up to 3%. It has doubts on the k-mesh.", "r²SCAN+rVV10": 1.36, "PBEsol": 1.14, "LDA": 1.07, "RPBE": 1.19, "TASK": 1.67}, {"member": "ZrO₂", "note": "Its cell has 80 Å², with an electrode strained by up to 3%. The film is reconstructed at the face that the polarisation points towards, which can move a barrier by several tenths of an eV.", "r²SCAN+rVV10": 1.46, "PBEsol": 1.21, "LDA": 1.18, "RPBE": 1.27, "TASK": 1.74}], "agreement": {"margin": 0.05, "all methods": {"on_each_member's_sign": {"agree": 2, "disagree": 0}, "on_each_pair's_order": {"agree": 1, "disagree": 0}}, "PBEsol against r²SCAN+rVV10": {"on_each_member's_sign": {"agree": 2, "disagree": 0}, "on_each_pair's_order": {"agree": 1, "disagree": 0}, "mean_difference": -0.235, "mean_absolute_difference_as_percent_of_the_mean_size": 16.7, "mean_absolute_difference_in_changes_between_members_as_percent_of_their_mean_size": 30.0}, "LDA against r²SCAN+rVV10": {"on_each_member's_sign": {"agree": 2, "disagree": 0}, "on_each_pair's_order": {"agree": 1, "disagree": 0}, "mean_difference": -0.285, "mean_absolute_difference_as_percent_of_the_mean_size": 20.2, "mean_absolute_difference_in_changes_between_members_as_percent_of_their_mean_size": 10.0}, "RPBE against r²SCAN+rVV10": {"on_each_member's_sign": {"agree": 2, "disagree": 0}, "on_each_pair's_order": {"agree": 1, "disagree": 0}, "mean_difference": -0.18, "mean_absolute_difference_as_percent_of_the_mean_size": 12.8, "mean_absolute_difference_in_changes_between_members_as_percent_of_their_mean_size": 20.0}, "TASK against r²SCAN+rVV10": {"on_each_member's_sign": {"agree": 2, "disagree": 0}, "on_each_pair's_order": {"agree": 1, "disagree": 0}, "mean_difference": 0.295, "mean_absolute_difference_as_percent_of_the_mean_size": 20.9, "mean_absolute_difference_in_changes_between_members_as_percent_of_their_mean_size": 30.0}}}, {"quantity": "the upward polarisation in the film's middle, as a share of the bulk's at the same strain, after relaxing from the upward state", "methods_and_checks": ["Each is a shorted, periodic stack at 0 K, relaxed in r²SCAN+rVV10 in VASP from one domain, with interfaces that the learned potential PET-MAD proposed. The other methods are single points on that structure. The electrodes are strained onto the film, by amounts and in cells that can differ between members. An alloy is one ordered arrangement. A stack with an electrode of pure Fe, Co or Ni has collinear spin, and any other has no spin, even if it's magnetic. The barriers' changes on switching also miss our mark. Eight are a mean of 0.7 eV (130%) from measured ones, which is worse than guessing no change. SrRuO₃'s screening length on BaTiO₃ is 2.1 and 3.4 times two measured ones. An electrode twice as thick moved two stacks' changes by 0.05 eV (14 and 10%). Faces of nearly the same energy can have very different barriers, and the search can miss a lower one. Between HfO₂, Hf₀.₅Zr₀.₅O₂ and ZrO₂ on one electrode, beyond the usual shift between those films, 30% of the barriers differed by over 0.25 eV (14% of their mean), and the worst by 2.5 eV, which can reverse the change on switching. So such a difference may come from the face that was found, and not from the film or electrode."], "members": [{"member": "Hf₀.₅Zr₀.₅O₂", "note": "Its cell has 79 Å², with an electrode strained by up to 3%. It has doubts on the k-mesh.", "r²SCAN+rVV10": 1.04}, {"member": "ZrO₂", "note": "Its cell has 80 Å², with an electrode strained by up to 3%. The film is reconstructed at the face that the polarisation points towards, which can move a barrier by several tenths of an eV.", "r²SCAN+rVV10": 1.01}]}, {"quantity": "the downward polarisation in the film's middle, as a share of the bulk's at the same strain, after relaxing from the downward state", "methods_and_checks": ["Each is a shorted, periodic stack at 0 K, relaxed in r²SCAN+rVV10 in VASP from one domain, with interfaces that the learned potential PET-MAD proposed. The other methods are single points on that structure. The electrodes are strained onto the film, by amounts and in cells that can differ between members. An alloy is one ordered arrangement. A stack with an electrode of pure Fe, Co or Ni has collinear spin, and any other has no spin, even if it's magnetic. The barriers' changes on switching also miss our mark. Eight are a mean of 0.7 eV (130%) from measured ones, which is worse than guessing no change. SrRuO₃'s screening length on BaTiO₃ is 2.1 and 3.4 times two measured ones. An electrode twice as thick moved two stacks' changes by 0.05 eV (14 and 10%). Faces of nearly the same energy can have very different barriers, and the search can miss a lower one. Between HfO₂, Hf₀.₅Zr₀.₅O₂ and ZrO₂ on one electrode, beyond the usual shift between those films, 30% of the barriers differed by over 0.25 eV (14% of their mean), and the worst by 2.5 eV, which can reverse the change on switching. So such a difference may come from the face that was found, and not from the film or electrode."], "members": [{"member": "Hf₀.₅Zr₀.₅O₂", "note": "Its cell has 79 Å², with an electrode strained by up to 3%. It has doubts on the k-mesh.", "r²SCAN+rVV10": 1.04}, {"member": "ZrO₂", "note": "Its cell has 80 Å², with an electrode strained by up to 3%. The film is reconstructed at the face that the polarisation points towards, which can move a barrier by several tenths of an eV.", "r²SCAN+rVV10": 0.97}]}, {"quantity": "the top electrode's electron barrier with the polarisation pointing away from it, less that with it pointing towards it, in eV", "methods_and_checks": ["Each is a shorted, periodic stack at 0 K, relaxed in r²SCAN+rVV10 in VASP from one domain, with interfaces that the learned potential PET-MAD proposed. The other methods are single points on that structure. The electrodes are strained onto the film, by amounts and in cells that can differ between members. An alloy is one ordered arrangement. A stack with an electrode of pure Fe, Co or Ni has collinear spin, and any other has no spin, even if it's magnetic. A barrier is the distance from the Fermi level to the film's band edge, extrapolated to its outermost cations along the straight line of the electrostatic potential at its middle's atoms, whose slope is the field. In a polar (001) fluorite that line is fitted with a tail from each face, which falls to 31% a plane, so its field is the one that the middle would have without the faces' distortions. A cubic electrode on a perovskite starts from one registry in both polarities, and otherwise each polarity has its own lowest interfaces. A change in their bonding can outweigh the imperfect screening, and reverse the sign. The barriers' changes on switching also miss our mark. Eight are a mean of 0.7 eV (130%) from measured ones, which is worse than guessing no change. SrRuO₃'s screening length on BaTiO₃ is 2.1 and 3.4 times two measured ones. An electrode twice as thick moved two stacks' changes by 0.05 eV (14 and 10%). Faces of nearly the same energy can have very different barriers, and the search can miss a lower one. Between HfO₂, Hf₀.₅Zr₀.₅O₂ and ZrO₂ on one electrode, beyond the usual shift between those films, 30% of the barriers differed by over 0.25 eV (14% of their mean), and the worst by 2.5 eV, which can reverse the change on switching. So such a difference may come from the face that was found, and not from the film or electrode."], "members": [{"member": "Hf₀.₅Zr₀.₅O₂", "note": "Its cell has 79 Å², with an electrode strained by up to 3%. It has doubts on the k-mesh.", "r²SCAN+rVV10": -0.49, "PBEsol": -0.47, "LDA": -0.48, "RPBE": -0.48, "TASK": -0.53}, {"member": "ZrO₂", "note": "Its cell has 80 Å², with an electrode strained by up to 3%. The film is reconstructed at the face that the polarisation points towards, which can move a barrier by several tenths of an eV.", "r²SCAN+rVV10": -0.08, "PBEsol": -0.1, "LDA": -0.1, "RPBE": -0.1, "TASK": -0.08}], "agreement": {"margin": 0.05, "all methods": {"on_each_member's_sign": {"agree": 2, "disagree": 0}, "on_each_pair's_order": {"agree": 1, "disagree": 0}}, "PBEsol against r²SCAN+rVV10": {"on_each_member's_sign": {"agree": 2, "disagree": 0}, "on_each_pair's_order": {"agree": 1, "disagree": 0}, "mean_difference": 0.0, "mean_absolute_difference_as_percent_of_the_mean_size": 7.0, "mean_absolute_difference_in_changes_between_members_as_percent_of_their_mean_size": 9.8}, "LDA against r²SCAN+rVV10": {"on_each_member's_sign": {"agree": 2, "disagree": 0}, "on_each_pair's_order": {"agree": 1, "disagree": 0}, "mean_difference": -0.005, "mean_absolute_difference_as_percent_of_the_mean_size": 5.3, "mean_absolute_difference_in_changes_between_members_as_percent_of_their_mean_size": 7.3}, "RPBE against r²SCAN+rVV10": {"on_each_member's_sign": {"agree": 2, "disagree": 0}, "on_each_pair's_order": {"agree": 1, "disagree": 0}, "mean_difference": -0.005, "mean_absolute_difference_as_percent_of_the_mean_size": 5.3, "mean_absolute_difference_in_changes_between_members_as_percent_of_their_mean_size": 7.3}, "TASK against r²SCAN+rVV10": {"on_each_member's_sign": {"agree": 2, "disagree": 0}, "on_each_pair's_order": {"agree": 1, "disagree": 0}, "mean_difference": -0.02, "mean_absolute_difference_as_percent_of_the_mean_size": 7.0, "mean_absolute_difference_in_changes_between_members_as_percent_of_their_mean_size": 9.8}}}, {"quantity": "the top electrode's effective screening length, in Å", "methods_and_checks": ["Each is a shorted, periodic stack at 0 K, relaxed in r²SCAN+rVV10 in VASP from one domain, with interfaces that the learned potential PET-MAD proposed. The other methods are single points on that structure. The electrodes are strained onto the film, by amounts and in cells that can differ between members. An alloy is one ordered arrangement. A stack with an electrode of pure Fe, Co or Ni has collinear spin, and any other has no spin, even if it's magnetic. A barrier is the distance from the Fermi level to the film's band edge, extrapolated to its outermost cations along the straight line of the electrostatic potential at its middle's atoms, whose slope is the field. In a polar (001) fluorite that line is fitted with a tail from each face, which falls to 31% a plane, so its field is the one that the middle would have without the faces' distortions. The effective screening length is ε₀ times the barrier's change on switching, over the displacement field's. A cubic electrode on a perovskite starts from one registry in both polarities, and otherwise each polarity has its own lowest interfaces. A change in their bonding can outweigh the imperfect screening, and reverse the sign. The barriers' changes on switching also miss our mark. Eight are a mean of 0.7 eV (130%) from measured ones, which is worse than guessing no change. SrRuO₃'s screening length on BaTiO₃ is 2.1 and 3.4 times two measured ones. An electrode twice as thick moved two stacks' changes by 0.05 eV (14 and 10%). Faces of nearly the same energy can have very different barriers, and the search can miss a lower one. Between HfO₂, Hf₀.₅Zr₀.₅O₂ and ZrO₂ on one electrode, beyond the usual shift between those films, 30% of the barriers differed by over 0.25 eV (14% of their mean), and the worst by 2.5 eV, which can reverse the change on switching. So such a difference may come from the face that was found, and not from the film or electrode."], "members": [{"member": "Hf₀.₅Zr₀.₅O₂", "note": "Its cell has 79 Å², with an electrode strained by up to 3%. It has doubts on the k-mesh.", "r²SCAN+rVV10": -0.038}, {"member": "ZrO₂", "note": "Its cell has 80 Å², with an electrode strained by up to 3%. The film is reconstructed at the face that the polarisation points towards, which can move a barrier by several tenths of an eV.", "r²SCAN+rVV10": -0.006}]}, {"quantity": "the built-in voltage, as the top's electron barrier less the bottom's at no displacement field, in V", "methods_and_checks": ["Each is a shorted, periodic stack at 0 K, relaxed in r²SCAN+rVV10 in VASP from one domain, with interfaces that the learned potential PET-MAD proposed. The other methods are single points on that structure. The electrodes are strained onto the film, by amounts and in cells that can differ between members. An alloy is one ordered arrangement. A stack with an electrode of pure Fe, Co or Ni has collinear spin, and any other has no spin, even if it's magnetic. A barrier is the distance from the Fermi level to the film's band edge, extrapolated to its outermost cations along the straight line of the electrostatic potential at its middle's atoms, whose slope is the field. In a polar (001) fluorite that line is fitted with a tail from each face, which falls to 31% a plane, so its field is the one that the middle would have without the faces' distortions. The four built-in voltages that we checked against measurements were a mean of 1.3 V (about 190%) off, and two had the wrong sign. Faces of nearly the same energy can have very different barriers, and the search can miss a lower one. Between HfO₂, Hf₀.₅Zr₀.₅O₂ and ZrO₂ on one electrode, beyond the usual shift between those films, 30% of the barriers differed by over 0.25 eV (14% of their mean), and the worst by 2.5 eV, which can reverse the change on switching. So such a difference may come from the face that was found, and not from the film or electrode."], "members": [{"member": "Hf₀.₅Zr₀.₅O₂", "note": "Its cell has 79 Å², with an electrode strained by up to 3%. It has doubts on the k-mesh.", "r²SCAN+rVV10": 0.02, "PBEsol": 0.01, "LDA": 0.01, "RPBE": 0.02, "TASK": 0.02}, {"member": "ZrO₂", "note": "Its cell has 80 Å², with an electrode strained by up to 3%. The film is reconstructed at the face that the polarisation points towards, which can move a barrier by several tenths of an eV.", "r²SCAN+rVV10": 0.08, "PBEsol": 0.08, "LDA": 0.09, "RPBE": 0.08, "TASK": 0.08}], "agreement": {"margin": 0.05, "all methods": {"on_each_member's_sign": {"agree": 1, "disagree": 0, "too_close_to_tell": 1}, "on_each_pair's_order": {"agree": 1, "disagree": 0}}, "PBEsol against r²SCAN+rVV10": {"on_each_member's_sign": {"agree": 1, "disagree": 0, "too_close_to_tell": 1}, "on_each_pair's_order": {"agree": 1, "disagree": 0}, "mean_difference": -0.005, "mean_absolute_difference_as_percent_of_the_mean_size": null, "mean_absolute_difference_in_changes_between_members_as_percent_of_their_mean_size": 16.7}, "LDA against r²SCAN+rVV10": {"on_each_member's_sign": {"agree": 1, "disagree": 0, "too_close_to_tell": 1}, "on_each_pair's_order": {"agree": 1, "disagree": 0}, "mean_difference": 0.0, "mean_absolute_difference_as_percent_of_the_mean_size": null, "mean_absolute_difference_in_changes_between_members_as_percent_of_their_mean_size": 33.3}, "RPBE against r²SCAN+rVV10": {"on_each_member's_sign": {"agree": 1, "disagree": 0, "too_close_to_tell": 1}, "on_each_pair's_order": {"agree": 1, "disagree": 0}, "mean_difference": 0.0, "mean_absolute_difference_as_percent_of_the_mean_size": null, "mean_absolute_difference_in_changes_between_members_as_percent_of_their_mean_size": 0.0}, "TASK against r²SCAN+rVV10": {"on_each_member's_sign": {"agree": 1, "disagree": 0, "too_close_to_tell": 1}, "on_each_pair's_order": {"agree": 1, "disagree": 0}, "mean_difference": 0.0, "mean_absolute_difference_as_percent_of_the_mean_size": null, "mean_absolute_difference_in_changes_between_members_as_percent_of_their_mean_size": 0.0}}}, {"quantity": "the energy polarised upwards less downwards, in J/m²", "methods_and_checks": ["Each is a shorted, periodic stack at 0 K, relaxed in r²SCAN+rVV10 in VASP from one domain, with interfaces that the learned potential PET-MAD proposed. The other methods are single points on that structure. The electrodes are strained onto the film, by amounts and in cells that can differ between members. An alloy is one ordered arrangement. A stack with an electrode of pure Fe, Co or Ni has collinear spin, and any other has no spin, even if it's magnetic. These energies have no measured values to be checked against. Faces of nearly the same energy can have very different barriers, and the search can miss a lower one. Between HfO₂, Hf₀.₅Zr₀.₅O₂ and ZrO₂ on one electrode, beyond the usual shift between those films, 30% of the barriers differed by over 0.25 eV (14% of their mean), and the worst by 2.5 eV, which can reverse the change on switching. So such a difference may come from the face that was found, and not from the film or electrode."], "members": [{"member": "Hf₀.₅Zr₀.₅O₂", "note": "Its cell has 79 Å², with an electrode strained by up to 3%. It has doubts on the k-mesh.", "r²SCAN+rVV10": -0.14, "PBEsol": -0.13, "LDA": -0.15, "RPBE": -0.06}, {"member": "ZrO₂", "note": "Its cell has 80 Å², with an electrode strained by up to 3%. The film is reconstructed at the face that the polarisation points towards, which can move a barrier by several tenths of an eV.", "r²SCAN+rVV10": -0.11, "PBEsol": -0.13, "LDA": -0.1, "RPBE": -0.18}], "agreement": {"margin": 0.03, "all methods": {"on_each_member's_sign": {"agree": 2, "disagree": 0}, "on_each_pair's_order": {"agree": 0, "disagree": 1}}, "PBEsol against r²SCAN+rVV10": {"on_each_member's_sign": {"agree": 2, "disagree": 0}, "on_each_pair's_order": {"agree": 0, "disagree": 0, "too_close_to_tell": 1}, "mean_difference": -0.005, "mean_absolute_difference_as_percent_of_the_mean_size": 12.0, "mean_absolute_difference_in_changes_between_members_as_percent_of_their_mean_size": 100.0}, "LDA against r²SCAN+rVV10": {"on_each_member's_sign": {"agree": 2, "disagree": 0}, "on_each_pair's_order": {"agree": 0, "disagree": 0, "too_close_to_tell": 1}, "mean_difference": 0.0, "mean_absolute_difference_as_percent_of_the_mean_size": 8.0, "mean_absolute_difference_in_changes_between_members_as_percent_of_their_mean_size": 66.7}, "RPBE against r²SCAN+rVV10": {"on_each_member's_sign": {"agree": 2, "disagree": 0}, "on_each_pair's_order": {"agree": 0, "disagree": 0, "too_close_to_tell": 1}, "mean_difference": 0.005, "mean_absolute_difference_as_percent_of_the_mean_size": 60.0, "mean_absolute_difference_in_changes_between_members_as_percent_of_their_mean_size": 500.0}}}, {"quantity": "the energy of the change, with the film polarised upwards, in eV for each atom or OH added, removed or replaced, against the gases' molecules", "methods_and_checks": ["Each is a shorted, periodic stack at 0 K, relaxed in r²SCAN+rVV10 in VASP from one domain, with interfaces that the learned potential PET-MAD proposed. The other methods are single points on that structure. The electrodes are strained onto the film, by amounts and in cells that can differ between members. An alloy is one ordered arrangement. A stack with an electrode of pure Fe, Co or Ni has collinear spin, and any other has no spin, even if it's magnetic. These energies have no measured values to be checked against. Faces of nearly the same energy can have very different barriers, and the search can miss a lower one. Between HfO₂, Hf₀.₅Zr₀.₅O₂ and ZrO₂ on one electrode, beyond the usual shift between those films, 30% of the barriers differed by over 0.25 eV (14% of their mean), and the worst by 2.5 eV, which can reverse the change on switching. So such a difference may come from the face that was found, and not from the film or electrode."], "members": [{"member": "Hf₀.₅Zr₀.₅O₂", "note": "Its cell has 79 Å², with an electrode strained by up to 3%. It has doubts on the k-mesh.", "r²SCAN+rVV10": -4.56, "PBEsol": -4.04, "LDA": -4.43, "RPBE": -3.64}, {"member": "ZrO₂", "note": "Its cell has 80 Å², with an electrode strained by up to 3%. The film is reconstructed at the face that the polarisation points towards, which can move a barrier by several tenths of an eV.", "r²SCAN+rVV10": -4.44, "PBEsol": -3.94, "LDA": -4.29, "RPBE": -3.68}], "agreement": {"margin": 0.05, "all methods": {"on_each_member's_sign": {"agree": 2, "disagree": 0}, "on_each_pair's_order": {"agree": 0, "disagree": 0, "too_close_to_tell": 1}}, "PBEsol against r²SCAN+rVV10": {"on_each_member's_sign": {"agree": 2, "disagree": 0}, "on_each_pair's_order": {"agree": 1, "disagree": 0}, "mean_difference": 0.51, "mean_absolute_difference_as_percent_of_the_mean_size": 11.3, "mean_absolute_difference_in_changes_between_members_as_percent_of_their_mean_size": 16.7}, "LDA against r²SCAN+rVV10": {"on_each_member's_sign": {"agree": 2, "disagree": 0}, "on_each_pair's_order": {"agree": 1, "disagree": 0}, "mean_difference": 0.14, "mean_absolute_difference_as_percent_of_the_mean_size": 3.1, "mean_absolute_difference_in_changes_between_members_as_percent_of_their_mean_size": 16.7}, "RPBE against r²SCAN+rVV10": {"on_each_member's_sign": {"agree": 2, "disagree": 0}, "on_each_pair's_order": {"agree": 0, "disagree": 0, "too_close_to_tell": 1}, "mean_difference": 0.84, "mean_absolute_difference_as_percent_of_the_mean_size": 18.7, "mean_absolute_difference_in_changes_between_members_as_percent_of_their_mean_size": 133.3}}}, {"quantity": "the energy of the change, with the film polarised downwards, in eV for each atom or OH added, removed or replaced, against the gases' molecules", "methods_and_checks": ["Each is a shorted, periodic stack at 0 K, relaxed in r²SCAN+rVV10 in VASP from one domain, with interfaces that the learned potential PET-MAD proposed. The other methods are single points on that structure. The electrodes are strained onto the film, by amounts and in cells that can differ between members. An alloy is one ordered arrangement. A stack with an electrode of pure Fe, Co or Ni has collinear spin, and any other has no spin, even if it's magnetic. These energies have no measured values to be checked against. Faces of nearly the same energy can have very different barriers, and the search can miss a lower one. Between HfO₂, Hf₀.₅Zr₀.₅O₂ and ZrO₂ on one electrode, beyond the usual shift between those films, 30% of the barriers differed by over 0.25 eV (14% of their mean), and the worst by 2.5 eV, which can reverse the change on switching. So such a difference may come from the face that was found, and not from the film or electrode."], "members": [{"member": "Hf₀.₅Zr₀.₅O₂", "note": "Its cell has 79 Å², with an electrode strained by up to 3%. It has doubts on the k-mesh.", "r²SCAN+rVV10": -4.33, "PBEsol": -3.81, "LDA": -4.19, "RPBE": -3.55}, {"member": "ZrO₂", "note": "Its cell has 80 Å², with an electrode strained by up to 3%. The film is reconstructed at the face that the polarisation points towards, which can move a barrier by several tenths of an eV.", "r²SCAN+rVV10": -4.25, "PBEsol": -3.73, "LDA": -4.12, "RPBE": -3.37}], "agreement": {"margin": 0.05, "all methods": {"on_each_member's_sign": {"agree": 2, "disagree": 0}, "on_each_pair's_order": {"agree": 1, "disagree": 0}}, "PBEsol against r²SCAN+rVV10": {"on_each_member's_sign": {"agree": 2, "disagree": 0}, "on_each_pair's_order": {"agree": 1, "disagree": 0}, "mean_difference": 0.52, "mean_absolute_difference_as_percent_of_the_mean_size": 12.1, "mean_absolute_difference_in_changes_between_members_as_percent_of_their_mean_size": 0.0}, "LDA against r²SCAN+rVV10": {"on_each_member's_sign": {"agree": 2, "disagree": 0}, "on_each_pair's_order": {"agree": 1, "disagree": 0}, "mean_difference": 0.135, "mean_absolute_difference_as_percent_of_the_mean_size": 3.1, "mean_absolute_difference_in_changes_between_members_as_percent_of_their_mean_size": 12.5}, "RPBE against r²SCAN+rVV10": {"on_each_member's_sign": {"agree": 2, "disagree": 0}, "on_each_pair's_order": {"agree": 1, "disagree": 0}, "mean_difference": 0.83, "mean_absolute_difference_as_percent_of_the_mean_size": 19.3, "mean_absolute_difference_in_changes_between_members_as_percent_of_their_mean_size": 125.0}}}]}